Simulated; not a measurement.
{"formula": "La4SiSeS2", "space_group": "P2/m", "property": "plasma frequency and Fermi velocity", "method": {"name": "r²SCAN+rVV10", "program": "The DFT code and BoltzTraP2 26.3.1", "known_error": "In our tests on 28 metals, its plasma frequencies missed the measured ones by 13% in the median and were mostly too high, most of all in the magnets Fe and FeSn, at 1.7 and 2.6 times the measured."}, "notes": ["BoltzTraP2 interpolated the bands from 5590 irreducible k-points. The sums over the Fermi surface are at 300 K, without spin–orbit coupling. The plasma frequency is Drude's, unscreened. All electrons are taken to have one mean free path λ, which isn't calculated. Correlations that make electrons heavier are left out."], "values": {"plasma_frequency_eV": 3.71, "rms_fermi_velocity_1e5_m_per_s": 6.1, "resistivity_times_mean_free_path_1e-16_ohm_m2": 22.5, "lowest_plasma_frequency_eV": 3.57, "highest_plasma_frequency_eV": 3.96, "resistivity_times_mean_free_path_along_best_axis_1e-16_ohm_m2": 20.5, "resistivity_times_mean_free_path_along_worst_axis_1e-16_ohm_m2": 23.9}, "structure": {"cell": {"a": 7.338, "b": 4.266, "c": 7.409, "beta": 109.49}, "sites": [["La", "2m", 0.2555, 0, 0.759], ["La", "2n", 0.2522, 0.5, 0.2457], ["Si", "1a", 0, 0, 0], ["Se", "1f", 0, 0.5, 0.5], ["S", "1e", 0.5, 0.5, 0], ["S", "1g", 0.5, 0, 0.5]], "relaxed_in": "r²SCAN+rVV10", "starting_structure": "a calculated one from the Alexandria database"}, "ground_state": {"method": "r²SCAN+rVV10", "program": "dft", "energy_above_hull_meV_per_atom": 16, "magnetic_order": "none"}, "notes_on_the_results": {"notes": ["The plasma frequency is 3.96 eV at 8° from a, 3.60 at 8° from the normal to the ab plane and 3.57 along b, with a root mean square of 3.71. On their own k-mesh, these sums have 0.39 states per eV and atom at the Fermi level.", "The resistivity times λ is 20.5 × 10⁻¹⁶ Ω m² at 3° from the normal to the bc plane, 23.6 along b and 23.9 at 3° from c, with a harmonic mean of 22.5."]}, "run_times": {"this_property": ["r²SCAN+rVV10 single point with band energies, 11 runs (8 atoms, 224 k-points): from 13 s (bands at 100 k-points) to 64 s (bands at 1,863 k-points) on 16 vCPUs, summing to 5.2 min.", "BoltzTraP2, band interpolation and Boltzmann transport, 4 runs (8 atoms): from 4 s (3 bands, 100 irreducible k-points) to 22 s (4 bands, 2,006 irreducible k-points) on 4 vCPUs (AMD EPYC), summing to 35 s.", "BoltzTraP2, band interpolation and Boltzmann transport (8 atoms, 4 bands, 5,590 irreducible k-points): 1.9 min on 32 vCPUs (AMD EPYC).", "Together these used 2.4 vCPU-hours."]}}